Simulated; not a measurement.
{"formula": "CaNb2O3(PO4)2", "space_group": "C2/c", "property": "lattice thermal conductivity", "of": {"temperature_K": 600}, "method": {"name": "the phonons' Boltzmann equation with three-phonon, four-phonon and isotope scattering, and wave-like tunnelling between branches, on forces from r²SCAN", "program": "The DFT code, phono3py 4.13 and FourPhonon 1.3, with our own scripts for the force constants", "known_error": "In our test of r²SCAN near 300 K on 7 crystals with such strongly damped phonons, it was typically a factor of 1.4 from the measured value, and mostly too low."}, "notes": ["The crystal is taken as perfectly ordered, and any mixing of its elements on one kind of site, as in a solid solution, would usually lower the conductivity, and greatly if their masses differ widely.", "The conductivity is a mean over directions, for the perfect lattice as it is at 0 K, whether or not that survives to this temperature.", "The force constants were fitted to the forces in 70 randomly displaced supercells, with Born charges found by perturbation theory with r²SCAN.", "The strongest bonds set the cubic forces' share, which says little of a loosely held atom.", "The carriers' medians are weighted by the heat that each mode carries, and that of the free path needn't be the product of the other two. These medians follow whichever modes still carry the heat, so more scattering can raise them.", "Branches are counted from the lowest at each wavevector.", "The phonons' mesh has 162 wavevectors, and a listed mode's share of the heat is that of all its equivalent wavevectors together. The modes nearest Γ also stand for the longer waves that the mesh misses, so their shares, and those of the lowest frequencies, depend on the mesh. The four-phonon rates are sampled at random, so the lifetime and share of a mode that is scattered mostly that way can be far off.", "Tunnelling between branches is in the conductivity, and is left out of the shares of the heat and of the medians.", "The grains' walls are taken to scatter every phonon. The values by axis within one grain have the bulk crystal's tunnelling.", "An element's sites are numbered in the order in which the structure lists them.", "Wavevectors q are in the reciprocal axes of the conventional cell.", "The remaining notes are on the crystal's structure and ground state.", "In a wide-gap oxide of Ti, V, Nb, Ta, Mo or W, the gap in r²SCAN is typically 0 to 15% below the measured edge of absorption, by our tests."], "caution": "Some of these results are doubtful; see the notes after them.", "values": {"conductivity_W_per_m_K": 2.0, "conductivity_by_axis_W_per_m_K": {"a": 2.3, "b": 1.6, "c": 2.0}, "isotopically_pure_conductivity_W_per_m_K": 2.0, "conductivity_in_100_nm_grains_W_per_m_K": 1.9, "conductivity_by_axis_within_one_100_nm_grain_W_per_m_K": {"a": 2.1, "b": 1.5, "c": 1.9}, "frequency_below_which_heat_is_carried_in_100_nm_grains_cm-1": {"50%": 90, "90%": 725}, "percent_of_heat_by_the_lowest_three_branches_in_100_nm_grains": 46, "lattice_thermal_diffusivity_mm2_per_s": 0.71, "isochoric_heat_capacity_MJ_per_m3_K": 2.76, "heat_carriers": {"median_free_path_nm": 3.1, "median_speed_km_per_s": 3.1, "median_lifetime_ps": 1.2, "percent_of_heat_capacity_that_carries_half_the_heat": 1.2}, "frequency_below_which_heat_is_carried_cm-1": {"50%": 81, "90%": 693}, "percent_of_heat_by_frequency_cm-1": {"0 to 100": 57, "100 to 200": 17, "200 to 300": 8, "300 to 400": 3, "400 to 500": 2, "500 to 600": 1, "600 to 700": 2, "700 to 800": 3, "800 to 900": 3, "over 900": 4}, "percent_of_heat_by_branch": {"1": 17, "2": 22, "3": 12, "4": 2, "5": 4, "6": 3, "7 to 96": 41}, "modes_that_carry_the_most_heat": [{"branch": 3, "at": "q = (1/3, 0, 0)", "equivalent_wavevectors": 2, "frequency_cm-1": 61, "speed_km_per_s": 7.5, "lifetime_ps": 3.8, "percent_of_heat": 4.1}, {"branch": 1, "at": "q = (1/3, 0, 0)", "equivalent_wavevectors": 2, "frequency_cm-1": 28, "speed_km_per_s": 3.8, "lifetime_ps": 14, "percent_of_heat": 3.9}, {"branch": 2, "at": "q = (1/3, 1/3, 0)", "equivalent_wavevectors": 4, "frequency_cm-1": 52, "speed_km_per_s": 3.5, "lifetime_ps": 5.0, "percent_of_heat": 2.7}, {"branch": 2, "at": "q = (0, 1/3, 1/9)", "equivalent_wavevectors": 4, "frequency_cm-1": 47, "speed_km_per_s": 3.2, "lifetime_ps": 5.8, "percent_of_heat": 2.6}, {"branch": 3, "at": "q = (0, 1/3, 0)", "equivalent_wavevectors": 2, "frequency_cm-1": 60, "speed_km_per_s": 5.2, "lifetime_ps": 2.9, "percent_of_heat": 2.3}, {"branch": 1, "at": "q = (0, 0, 1/9)", "equivalent_wavevectors": 2, "frequency_cm-1": 26, "speed_km_per_s": 3.7, "lifetime_ps": 9.2, "percent_of_heat": 2.2}, {"branch": 2, "at": "q = (0, 1/3, 0)", "equivalent_wavevectors": 2, "frequency_cm-1": 41, "speed_km_per_s": 3.5, "lifetime_ps": 5.9, "percent_of_heat": 2.2}, {"branch": 2, "at": "q = (1/3, 0, 0)", "equivalent_wavevectors": 2, "frequency_cm-1": 28, "speed_km_per_s": 3.7, "lifetime_ps": 7.8, "percent_of_heat": 2.0}], "heat_capacity_weighted_anharmonic_linewidth_percent_of_frequency": 5.7, "cubic_forces_at_classical_thermal_displacements_percent_of_harmonic": 19, "four_phonon_percent_of_heat_carrying_phonons_scattering": 23, "tunnelling_percent_of_conductivity": 49}, "structure": {"cell": {"a": 14.952, "b": 10.811, "c": 5.231, "beta": 93.72}, "sites": [["Ca", "4e", 0, 0.106, 0.25], ["Nb", "8f", 0.1246, 0.3804, 0.2377], ["P", "8f", 0.1476, 0.1671, 0.7452], ["O", "4e", 0, 0.3327, 0.25], ["O", "8f", 0.0842, 0.0689, 0.6342], ["O", "8f", 0.1117, 0.4751, 0.9267], ["O", "8f", 0.1191, 0.2141, 0.006], ["O", "8f", 0.1495, 0.2752, 0.5526], ["O", "8f", 0.2439, 0.1155, 0.7862]], "relaxed_in": "r²SCAN", "starting_structure": "a calculated one from the Materials Project"}, "ground_state": {"method": "r²SCAN", "program": "dft", "energy_above_hull_meV_per_atom": 0, "magnetic_order": "none"}, "notes_on_the_results": {"notes": ["The conductivity would be 18% higher without four-phonon scattering, and unchanged in the relaxation-time approximation.", "Our own correction for the longest sound waves, which phono3py's mesh samples poorly, gives 7% of the conductivity.", "Tunnelling isn't calculated again for the mean values without four-phonon scattering, with one isotope of each element and in grains, but is held at 0.97 W/(m K).", "By the fitted force constants, the lowest optical mode at Γ is 66 cm⁻¹, with 75% of its kinetic energy on O (25% on O5 and 13% on O1); and the lowest mode of the waves that double the cell, at q = (1/2, 1/2, 0), is 59 cm⁻¹, moving the atoms mostly along c, with 58% of its kinetic energy on Nb and 33% on O (11% on O5).", "At 600 K its phonons are strongly damped. Heat then also shifts their frequencies, which is left out, and can change the value by a third or more.", "A separate calculation of its harmonic spectrum, by frozen waves, found no imaginary mode at its own wavevectors."]}, "run_times": {"this_property": ["Drawing of randomly displaced supercells: 5 s on 4 vCPUs (AMD EPYC).", "r²SCAN single point, 74 runs: from 13 s (160 atoms, 1 k-point) to 47 s (160 atoms, 4 k-points) on 16 vCPUs (AMD EPYC), summing to 31 min.", "r²SCAN DFPT permittivity and Born charges with their ground state (32 atoms, 30 k-points, further k-points of its own for the field's response): 64 s on 16 vCPUs (AMD EPYC).", "phono3py and FourPhonon, phonon Boltzmann transport with three-phonon scattering and randomly sampled four-phonon processes, after a fit of force constants to given forces (32 atoms, 162 three-phonon q-points): 9.9 min on 16 vCPUs (AMD EPYC).", "Together these used 11 vCPU-hours."]}}